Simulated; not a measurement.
{"formula": "Li2PbPaBr8", "space_group": "P-1", "property": "relaxed structure and formation energy", "method": {"name": "r²SCAN+rVV10", "program": "dft", "known_error": "On compounds of Pa to Cm in our tests, with or without rVV10, it missed over 50 measured formation enthalpies by 0.07 to 0.08 eV per atom and 147 volumes by 2.2% on average. Its competing phases and elements may have used any of our builds. Put on one zero, their energies agreed within 0.13 meV per atom in nine of ten, but about one magnetic run in fifty ended in another state."}, "notes": ["The values with spin–orbit coupling rest on a further run, with no atom moved and the spins started along c. All the others leave it out. With Pa to Cm we haven't tested the coupling's effect on the formation energy against measurement, and it can differ much between functionals and between programs.", "The hull is built from a list of measured and predicted phases of these elements, in the same method. Most of those were relaxed by a learned potential and then loosely by DFT, which in a few left the potential's cell as it was.", "In our tests the cohesive energies of Th to Cm missed by up to 1 eV per atom.", "Without spin–orbit coupling, which lowers free atoms of Tl, Pb, Bi and Po, the cohesive energy is too high.", "A label such as Br1 counts that element's sites, in the structure's order.", "Our list of phases has no other structure of this formula, so none was compared.", "Few compounds of Pa have been made, so a missing competing phase is likelier than usual.", "A partly filled 5f shell has several states in r²SCAN, and a calculation can end in one that is up to 0.1 eV per atom above the lowest, with another gap and another ranking of the magnetic orders.", "The moments on protactinium are the spins alone, without the orbital moment, which opposes the spin and is usually as large or larger. The real moments on protactinium, and their order, may be quite different, or they may vanish.", "Protactinium has no stable isotope, so this crystal is radioactive.", "With spin–orbit coupling a gap in r²SCAN+rVV10 is usually too narrow, so it needn't be nearer the real one than the gap without.", "r²SCAN+rVV10 can choose the wrong magnetic order, or give one to a crystal that really has none."], "caution": "Some of these results are doubtful; see the notes after them.", "values": {"formation_energy_eV_per_atom": -1.51, "energy_above_hull_meV_per_atom": 44, "cohesive_energy_eV_per_atom": 3.6, "band_gap_eV": 1.2, "gap_is_direct": true, "least_direct_gap_eV": 1.2, "density_g_per_cm3": 4.73, "volume_Å3_per_atom": 31.9, "magnetic_order": "ferromagnetic", "kind_of_order_is_decided_in_this_method": false, "net_moment_μB_per_formula_unit": 1.0, "formation_energy_with_spin_orbit_eV_per_atom": -1.483, "band_gap_with_spin_orbit_eV": 1.02, "dimensions_of_bonding": 3, "is_polar": false, "nearest_neighbours_Å": {"Li–Br": 2.49, "Pa–Br": 2.77, "Pb–Br": 2.97}, "neighbours": {"Li": "4 Br at 2.49 to 2.64 Å [LiBr₄, with angles of 99 to 131°]", "Pb": "6 Br (2 at 2.97, 2 at 3.03 and 2 at 3.08 Å) [PbBr₆ octahedron, angles 80 to 100°]", "Pa": "6 Br (2 at 2.77, 2 at 2.80 and 2 at 2.87 Å) [PaBr₆ octahedron]", "Br1": "1 Pa at 2.80 Å and 1 Pb at 3.03 Å", "Br2": "1 Li at 2.64 Å, 1 Pa at 2.87 Å and 1 Pb at 3.08 Å", "Br3": "1 Li at 2.53 Å and 1 Pa at 2.77 Å", "Br4": "2 Li at 2.49 and 2.50 Å (81° apart) and 1 Pb at 2.97 Å"}, "shortest_distances_of_other_pairs_Å": {"Li–Li": 3.23}, "lowest_mixture_of_other_formulas": [{"formula": "Li2PaBr6", "space_group": "P-31c", "share_of_atoms": 0.75, "formation_energy_eV_per_atom": -1.72, "structure_is_by_analogy": true}, {"formula": "PbBr2", "space_group": "Pnma", "share_of_atoms": 0.25, "formation_energy_eV_per_atom": -1.055, "structure_is_from": "the Materials Project"}], "energy_above_that_mixture_meV_per_atom": 44}, "structure": {"cell": {"a": 6.79, "b": 6.917, "c": 8.763, "alpha": 71.98, "beta": 89.99, "gamma": 78.55}, "sites": [["Li", "2i", 0.4607, 0.3515, 0.1748], ["Pb", "1a", 0, 0, 0], ["Pa", "1b", 0, 0, 0.5], ["Br", "2i", 0.1236, 0.2375, 0.6741], ["Br", "2i", 0.0976, 0.2683, 0.2013], ["Br", "2i", 0.3823, 0.7514, 0.5428], ["Br", "2i", 0.4137, 0.738, 0.0666]], "relaxed_in": "r²SCAN+rVV10", "before_relaxation": {"source": "a calculated one from the Alexandria database", "space_group": "P-1", "cell": {"a": 7.068, "b": 7.302, "c": 8.917, "alpha": 72.6, "beta": 89.75, "gamma": 78.3}, "sites": [["Li", "2i", 0.461, 0.3556, 0.1727], ["Pb", "1a", 0, 0, 0], ["Pa", "1b", 0, 0, 0.5], ["Br", "2i", 0.1209, 0.2216, 0.6758], ["Br", "2i", 0.121, 0.2366, 0.2107], ["Br", "2i", 0.3631, 0.7497, 0.5554], ["Br", "2i", 0.392, 0.7276, 0.0615]]}}, "notes_on_the_results": {"notes": ["DFT reaches this structure both by itself and after a learned potential has taken the relaxation's first steps. No distortion of lower symmetry was looked for, except any that an order of spins or orbitals brings, so the crystal may be unstable against one.", "The lowest orders that were compared lie within 1 meV per magnetic atom of each other, so in this method the crystal would order only below about 10 K, if at all, unless other pairs of spins couple more strongly.", "Through its 4 Br, Li shares an edge with 1 Li, and corners with 3 Pb and 2 Pa. Through its 6 Br, Pb shares edges with 2 Pa, and corners with 6 Li. Through its 6 Br, Pa shares edges with 2 Pb, and corners with 4 Li.", "The formation energy is relative to bcc Li, fcc Pb, tetragonal Pa and solid Br₂.", "The magnetic order is undecided, since the lowest states are too close to rank with confidence.", "The band gap is direct, at the zone-boundary point k = (0.5, 0, −0.5). Both edges of the gap belong to the majority spin. The valence bands are as high at the zone-boundary point k = (0, 0, 0.5), to within 0.01 eV. r²SCAN puts the filled 5f levels of protactinium too high and the empty ones too low, so the real gap may be much wider than r²SCAN's, as it was by 1.5 to 2 eV in our tests of three dioxides. Here k is in the reciprocal axes of the conventional cell.", "Spin–orbit coupling changes the gap by at most a third, and on average narrows the direct gaps by under a third of the least one, so the bands are taken not to be inverted by it."]}, "run_times": {"relaxation_and_ground_state": ["The learned potential PET-MAD, first guess at the structure, which DFT may not use (12 atoms): 13 s on 4 vCPUs (AMD EPYC).", "r²SCAN+rVV10 single point, 16 runs (spin-polarised): from 6 s (12 atoms, 24 k-points, light settings) to 73 s (24 atoms, 60 k-points) on 16 vCPUs (Intel Xeon), summing to 4.5 min.", "r²SCAN+rVV10 single point, 3 runs (12 atoms, 18 k-points, light settings): from 16 s to 25 s (spin-polarised) on 4 vCPUs (Intel Xeon), summing to 66 s.", "r²SCAN+rVV10 relaxation, 2 runs (12 atoms, spin-polarised): 16 s (18 k-points, 5 steps) and 28 s (24 k-points, 6 steps) on 16 vCPUs (Intel Xeon).", "r²SCAN+rVV10 single point with band energies, 3 runs (12 atoms, spin-polarised): from 12 s (18 k-points, bands at 17 k-points) to 72 s (120 k-points, bands at 106 k-points) on 16 vCPUs (Intel Xeon), summing to 1.8 min.", "r²SCAN+rVV10+SOC single point with band energies, 2 runs (12 atoms, 18 k-points): 23 s (with a search for the band edges over many further k-points) and 28 s (bands at 17 k-points) on 16 vCPUs (Intel Xeon).", "Together these used 2.2 vCPU-hours."]}}